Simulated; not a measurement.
{"formula": "Ti2Mn2IrPtAl2", "space_group": "P-4m2", "property": "magnetic ground state among collinear orders", "method": {"name": "r²SCAN", "program": "our DFT code", "known_error": "On metals of V to Ni other than oxides and halides in our tests, it told rightly whether a magnet has a net moment or is an antiferromagnet in 82 of 96, made strong magnets' net moments 14% too large on average, and gave moments to 13 of 22 that have no magnetic order. Its competing phases and elements may have used any of our builds. Put on one zero, their energies agreed within 0.13 meV per atom in nine of ten, but about one magnetic run in fifty ended in another state."}, "notes": ["The moments are spins alone, and a site's is that within a sphere whose radius is about 0.4 of its atom's shortest bond.", "A label such as Mn2 counts that element's sites, in the structure's order.", "The values with spin–orbit coupling rest on a further run, with no atom moved and the spins started along c. All the others leave it out.", "Plain r²SCAN's moments in the antiferromagnetic metals that we tested were about right where the measured ones are large, but 1 to 2 μB too high where those are about 2 μB or less. Plain r²SCAN also gives moments, small or large, to many metals that have no magnetic order."], "caution": "Some of these results are doubtful; see the notes after them.", "values": {"magnetic_order": "antiferromagnetic", "kind_of_order_is_decided_in_this_method": true, "net_moment_μB_per_formula_unit": 0.0, "site_moments_μB": {"Mn2": [3.61, -3.61], "Ir": [0.08, -0.08]}, "with_spin_orbit": {"sizes_of_spin_moments_μB": {"Mn": {"from": 0.0, "to": 3.62}}}, "without_it_on_the_same_k_points": {"sizes_of_spin_moments_μB": {"Mn": {"from": 0.0, "to": 3.62}}}, "list_of_orders": [{"order": "the ground state's order (spins opposed in all of the Mn2–Mn2 pairs at 4.28 Å and none at 6.13 Å)", "energy_meV_per_magnetic_atom": -67}, {"order": "spins opposed in all of the Mn2–Mn2 pairs at 4.28 Å and all at 6.13 Å", "energy_meV_per_magnetic_atom": -11.1}, {"order": "parallel spins", "energy_meV_per_magnetic_atom": 0}, {"order": "spins opposed in none of the Mn2–Mn2 pairs at 4.28 Å and all at 6.13 Å", "energy_meV_per_magnetic_atom": 66}]}, "structure": {"cell": {"a": 4.293, "c": 6.101}, "sites": [["Ti", "2g", 0, 0.5, 0.2337], ["Mn", "1a", 0, 0, 0], ["Mn", "1c", 0.5, 0.5, 0.5], ["Ir", "1b", 0.5, 0.5, 0], ["Pt", "1d", 0, 0, 0.5], ["Al", "2g", 0, 0.5, 0.7594]], "relaxed_in": "r²SCAN", "starting_structure": "a calculated one from the Open Quantum Materials Database"}, "ground_state": {"method": "r²SCAN", "program": "our DFT code", "energy_above_hull_meV_per_atom": 28}, "repeats": [{"of": "relaxation and ground state", "report": ["VASP relaxed Ti₂Mn₂IrPtAl₂ again in r²SCAN, from our DFT code's structure but with its own starting spins, with VASP's own PAW files and energies of the elements. Our DFT code's values are in brackets.", "It has space group P-4m2, with a = 4.292 Å (4.293 Å), c = 6.100 Å (6.101 Å), and no atom shifted by more than 0.001 Å within the cell.", "Formation energy: −0.735 eV per atom (−0.733).", "Volume: 14.04 Å³ per atom (14.05).", "Gap: 0.00 eV (0.00).", "Net moment: 0.00 μB per formula unit (0.00).", "Largest site moment: 3.61 μB (3.61).", "Magnetism: antiferromagnetic, with no net moment. Spins are opposed in all of the Mn2–Mn2 pairs at 4.29 Å and in none at 6.07 Å. The spins form alternating (110) layers, 3.0 Å apart. The moments within atomic spheres, whose radii are about 0.4 of each atom's shortest bond and so grow with it, are Mn2 ±3.61, Ir ±0.08 μB.", "This is the lowest state found from 11 collinear starts. On the structure relaxed from parallel spins, rougher runs with fewer k-points give the states these energies in meV per magnetic atom, by the share of Mn2–Mn2 pairs that are opposed: this order (all at 4.28 Å and none at 6.14 Å), −74; all at 4.28 Å and all at 6.14 Å, −16.4; parallel, 0; none at 4.28 Å and all at 6.14 Å, +70. With each relaxed and with the full k-points, this state lies 75 meV per magnetic atom below parallel spins. The list leaves out further states, from +94 up. The atoms that count as magnetic here are half of the Mn."], "run_times": {"this_calculation": ["VASP, r²SCAN single point, 7 runs (spin-polarised, light settings): from 4.7 min (8 atoms, 256 k-points) to 22 min (16 atoms, 128 k-points) on 4 vCPUs, summing to 1.7 h.", "VASP, r²SCAN single point, 7 runs (spin-polarised): from 6.6 min (8 atoms, 392 k-points) to 23 min (16 atoms, 128 k-points, light settings) on 16 vCPUs, summing to 98 min.", "The learned potential PET-OMat, finite-difference Hessian to precondition DFT's relaxation, 3 runs: from 11 s to 13 s (both of those: 16 atoms) on 4 vCPUs (AMD EPYC), summing to 36 s.", "VASP, r²SCAN relaxation, 3 runs (spin-polarised): from 7.1 min (8 atoms, 245 k-points, 3 steps) to 31 min (16 atoms, 5×5×5 k-mesh, 3 steps) on 16 vCPUs, summing to 57 min.", "VASP, r²SCAN single point with band energies (16 atoms, 200 k-points, bands at 58 k-points, spin-polarised): 27 min on 16 vCPUs (Intel Xeon).", "Together these used 55 vCPU-hours."]}}], "notes_on_the_results": {"notes": ["By their coarse meshes of k-points, the list's energies can be several meV off.", "Spins are opposed in all of the Mn2–Mn2 pairs at 4.29 Å and in none at 6.07 Å. The spins form alternating (110) layers, 3.0 Å apart.", "This is the lowest state found from 11 collinear starts. The list's distances and energies, per magnetic atom, are from rougher runs with fewer k-points, on the structure relaxed from parallel spins. With the two compared states relaxed and with the full k-points, this state lies 74 meV per magnetic atom below parallel spins. The list leaves out further states, from +93 up. The atoms that count as magnetic here are half of the Mn."]}}